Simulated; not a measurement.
{"formula": "K2Sn2O3", "space_group": "R-3m", "property": "orbital make-up of the electronic states", "method": {"name": "r²SCAN, with Löwdin's projections of the states", "program": "our DFT code", "known_error": "In our tests on 61 crystals, our DFT code and VASP agreed within 0.05 eV on a centre and 1 point on a share nine times in ten, but another choice of orbitals often changes a share by 10 to 60% of itself, and typically moves a centre by 0.1 eV, or by 0.3 for an early metal's d and 0.7 for a metal's p."}, "notes": ["Our DFT code projects the states on free atoms' orbitals, made orthogonal by Löwdin's method, and our own script averages over energy, so counts and shares are approximate.", "A shell's centre is the mean energy of the middle 80% of its filled states, over all its element's atoms, and its marks are the means around their 10% and 90% points. Its count includes its share of the bonds, so a formally empty shell has one too.", "What a shell has below the lowest energy that is counted, as in the 2s bands of N, O and F, is left out, so its count can be short.", "Energies are from the valence-band top, and states are counted down to −12 eV, or −17 for K 3p and Sn 5s. A shell may have gaps between its marks, so its centre is a mean and needn't be a level. Weight in a distant band can pull a mark far out, and the centre too.", "The shares of the highest filled and the lowest empty state are means over any states that are degenerate with them. Those within 0.3 eV can differ, since a flatter band nearby can outweigh that state.", "The rest of the states lies in shells that aren't named, such as most elements' outer s, or in no orbital, as between the atoms. Most metals' empty p shells aren't projected on, so their neighbours' counts and shares take in part of that weight.", "These states are calculated without spin–orbit coupling, which would split Sn 5p.", "The remaining notes are on the crystal's structure and ground state.", "The gap in r²SCAN is typically 20 to 30% too narrow, by our tests.", "With spin–orbit coupling a gap in r²SCAN is usually too narrow, so it needn't be nearer the real one than the gap without."], "caution": "The crystal's structure or ground state is in some doubt; see the notes after the results.", "structure": {"cell": {"a": 6.014, "c": 14.265}, "sites": [["K", "3a", 0, 0, 0], ["K", "3b", 0, 0, 0.5], ["Sn", "6c", 0, 0, 0.2416], ["O", "9d", 0.5, 0, 0.5]], "relaxed_in": "r²SCAN", "starting_structure": "a measured one from the Crystallography Open Database"}, "values": {"filled_shells": {"K 3p": {"electrons_per_atom": 6.0, "centre_eV": -14.25, "lower_mark_eV": -14.4, "upper_mark_eV": -14.1}, "Sn 5s": {"electrons_per_atom": 1.3, "centre_eV": -5.41, "lower_mark_eV": -8.8, "upper_mark_eV": -1.4}, "Sn 5p": {"electrons_per_atom": 1.4, "centre_eV": -3.51, "lower_mark_eV": -5.7, "upper_mark_eV": -1.3}, "O 2p": {"electrons_per_atom": 5.1, "centre_eV": -3.54, "lower_mark_eV": -6.6, "upper_mark_eV": -2.2}}, "shares_within_0.3_eV_of_the_valence_band_top_percent": {"Sn 5p": 36, "O 2p": 30, "Sn 5s": 28, "the rest": 5}, "shares_within_0.3_eV_of_the_conduction_band_bottom_percent": {"Sn 5p": 70, "O 2p": 3, "the rest": 27}, "shares_of_the_highest_filled_state_percent": {"Sn 5p": 33, "O 2p": 32, "Sn 5s": 31, "the rest": 4}, "shares_of_the_lowest_empty_state_percent": {"Sn 5p": 73, "the rest": 27}}, "ground_state": {"method": "r²SCAN", "program": "our DFT code", "energy_above_hull_meV_per_atom": 5, "magnetic_order": "none"}, "notes_on_the_results": {"notes": ["The highest energy at which K 3p holds most of the states is −14.05 eV, and the next band begins 4.60 eV above that.", "The remaining notes are on the crystal's structure and ground state.", "The crystal lies 5 meV per atom above another structure of this formula, one from the Materials Project in space group I2_13."]}, "run_times": {"this_property": ["Our DFT code, r²SCAN single point with density of states (7 atoms, 5×5×5 k-mesh, 12×12×12 k-mesh for the density of states): 7 s on 16 vCPUs (AMD EPYC)."]}}